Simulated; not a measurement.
{"material": "amorphous SiO₂/largely crystalline HfO₂ with an oxide layer of 75% Lu and 25% Ba", "family": "dipole layers between amorphous silica and largely crystalline hafnia", "design": {"dopant": "Lu", "codopant": "Ba", "share": 25}, "added_cations_1e14_per_cm2": {"Ba": 1.81, "Lu": 5.44}, "method": "Learned potentials made this structure. NEP89 quenched the two films, and PET-MAD relaxed them, and then, with every mass set to 25 u, melted the middle of the stack at 5000 K, held it at 3200 K for 4.5 ps, cooled it to 1400 K in 9 ps and then to 100 K, and relaxed it. r²SCAN at 500 eV (PAW, Γ point, dipole correction) then relaxed it for up to 12 steps, towards 0.12 eV/Å. Atoms tagged 0 stayed where the potentials put them, and those tagged 2 moved as one body. The undoped stacks' and crystalline oxides' values were calculated beforehand in the DFT code, with the same PAW files. A threshold shift is the vacuum step of a blank, which is the same stack with a layer of HfO₂, less this stack's.", "check_against_measurements": "This method missed its check: for six elements, differences between mean shifts were 0.32 V off, where 0.25 was allowed and predicting no change gives 0.44. That supports a large change's direction, and not its size. The other quantities are unchecked. No measured shift was compared for Ba. No measured shift was compared for Lu.", "limits": "There is no silicon channel, gate metal or fixed charge, and the layer was put at the interface by hand. The potentials have no explicit long-range electrostatics. PET-MAD's energies favour large dipoles more than r²SCAN's do, so it probably exaggerates differences between layers. The slab's free faces can set its gap. The melt's height is fixed by an assumed volume for each oxide, which the added thickness mostly repeats.", "note": "This is one small glass. Its step scatters from glass to glass by 0.6 to 1.2 V, depending on the layer, so only the mean of many is a prediction. A state's shares are as the DFT code divides it among the atoms, and another division would give other shares.", "zero_of_the_shifts": "The blank only adds HfO₂ to HfO₂, which should shift nothing, yet its vacuum step lies 0.26 ± 0.05 V from that of the stack with no layer, for an unknown cause. So the zero of these shifts is unsure by about that much, and those from the blank were mostly more negative than the measured ones.", "threshold_shift_of_all_cells_V": {"mean": -0.548, "standard_error": 0.073, "cells": 128, "mean_from_the_stack_with_no_layer": -0.284}, "r2SCAN": {"vacuum_step_hafnia_less_silica_eV": -0.438, "slab_gap_eV": 4.091, "highest_filled_state_shares": {"Si": 0.02, "O": 0.91, "Hf": 0.02, "Lu": 0.04, "Ba": 0.0}, "lowest_empty_state_shares": {"Si": 0.05, "O": 0.46, "Hf": 0.48, "Lu": 0.01, "Ba": 0.01}, "threshold_shift_V": -0.803, "largest_force_left_eV_per_angstrom": 0.468, "dopants": {"Ba": {"effective_coordination_number": 4.85, "oxygen_bond_angstrom": 2.729, "share_of_its_oxygens_on_Si": 0.8, "share_of_its_oxygens_on_Hf": 0.1}, "Lu": {"effective_coordination_number": 4.88, "oxygen_bond_angstrom": 2.199, "share_of_its_oxygens_on_Si": 0.55, "share_of_its_oxygens_on_Hf": 0.41}}, "Si_O_Si_bridges": 40, "oxygens_on_one_Si": 16, "O_O_bonds": 0}, "structure_from_the_learned_potentials": {"cell_angstrom": [10.5, 10.5, 29.0], "elements": "Si Si O O O O Si Si O Si Si Si O O Si O O O O O Si Si Si O Si Si O O Si Si O Si O O O O O Si Si O O O O O O O O O O O Si O Si O O O Si O O O Si O O O O O O O O Si Si O O O O O Hf Hf Hf O O O Hf O O O O O Hf O Hf O Hf O O O O Hf O O Hf O Hf Hf Hf O O Hf Hf O Hf O O O O O Hf O O O O O Hf Hf Hf O Hf O Hf O O O O O O Hf O O O O O Hf O Hf O Lu O O Lu O Ba Lu O O O Lu Lu Ba O O O Lu O", "tags": "1110111010001000001010101001111100010000111001100100101001011110011001011121111112121222212121211222122211121122221211122121211222111122222211211111111111111111111", "positions_angstrom": [[3.09, 9.29, 12.832], [8.129, 1.125, 9.183], [1.812, 5.678, 9.562], [2.651, 1.291, 7.183], [3.094, 9.426, 11.206], [0.174, 4.825, 12.842], [4.752, 7.231, 16.669], [8.625, 1.405, 6.074], [8.523, 8.617, 12.671], [2.862, 2.906, 7.114], [1.826, 6.92, 8.466], [10.411, 3.842, 6.024], [4.324, 10.266, 13.334], [6.499, 3.457, 7.347], [7.624, 4.631, 7.391], [4.256, 3.054, 6.192], [7.015, 5.874, 6.567], [8.949, 10.359, 5.651], [3.197, 7.743, 13.206], [7.37, 8.236, 5.525], [1.07, 9.335, 14.943], [3.783, 0.12, 7.221], [2.25, 4.082, 9.803], [3.461, 9.398, 6.19], [7.132, 8.732, 11.859], [7.291, 8.768, 8.732], [8.755, 1.414, 7.717], [5.006, 2.084, 12.016], [5.538, 0.734, 12.781], [7.212, 3.937, 10.209], [6.143, 7.663, 12.517], [4.661, 3.685, 11.727], [2.096, 7.242, 5.32], [6.136, 8.044, 7.842], [7.091, 1.838, 5.588], [0.595, 2.119, 12.079], [9.135, 4.276, 6.937], [0.604, 6.722, 5.808], [6.324, 7.329, 6.378], [3.176, 3.6, 8.572], [10.193, 10.181, 15.225], [1.773, 9.886, 13.571], [7.29, 2.374, 9.738], [7.843, 4.937, 8.955], [9.776, 2.42, 5.442], [7.476, 8.205, 10.259], [1.636, 8.362, 9.254], [1.421, 3.504, 6.607], [3.222, 7.095, 7.643], [8.073, 4.293, 11.495], [3.409, 7.758, 6.165], [8.639, 8.682, 7.772], [0.699, 3.303, 13.252], [4.869, 7.239, 5.656], [3.525, 7.525, 17.747], [10.0, 7.893, 5.543], [8.78, 8.806, 6.124], [1.518, 0.527, 9.96], [7.026, 10.352, 8.979], [5.627, 4.182, 10.494], [0.483, 1.691, 10.512], [10.154, 2.897, 14.452], [0.902, 3.137, 9.792], [5.224, 0.85, 6.996], [3.758, 9.966, 8.682], [2.047, 9.403, 16.212], [3.13, 3.896, 11.142], [0.204, 5.249, 5.187], [0.657, 6.54, 7.425], [2.493, 9.721, 9.752], [5.748, 2.313, 6.475], [9.494, 1.093, 10.129], [4.992, 8.391, 15.58], [8.732, 6.246, 15.023], [7.93, 2.385, 23.808], [8.956, 9.388, 19.923], [7.528, 5.856, 18.557], [4.811, 4.068, 19.608], [4.787, 7.587, 19.679], [3.454, 4.042, 17.964], [6.091, 0.581, 17.905], [2.68, 5.89, 23.801], [10.08, 7.66, 19.696], [10.372, 2.388, 23.75], [1.778, 5.561, 16.286], [7.932, 5.884, 23.803], [2.674, 9.389, 23.805], [10.326, 7.641, 21.794], [9.077, 7.637, 23.38], [0.975, 7.626, 18.219], [6.49, 9.385, 22.28], [0.959, 2.311, 20.158], [9.078, 0.634, 23.382], [8.715, 4.291, 18.127], [7.603, 4.132, 21.991], [0.819, 0.637, 18.118], [7.472, 9.375, 16.24], [3.824, 0.636, 23.38], [5.076, 0.635, 21.796], [7.605, 0.633, 21.994], [2.178, 2.345, 18.425], [5.077, 7.634, 21.794], [3.824, 7.638, 23.377], [3.826, 4.137, 23.382], [10.064, 0.639, 19.723], [5.946, 7.268, 17.865], [0.951, 5.925, 20.142], [1.241, 5.89, 22.274], [7.609, 9.455, 18.33], [6.227, 5.937, 20.136], [6.49, 5.884, 22.279], [7.604, 7.636, 21.992], [5.076, 4.136, 21.797], [10.328, 0.636, 21.795], [8.941, 2.422, 19.817], [10.373, 5.889, 23.748], [2.083, 5.832, 18.339], [6.228, 9.3, 19.946], [6.209, 2.302, 20.033], [2.354, 7.64, 21.986], [2.355, 0.64, 21.989], [6.218, 4.163, 18.157], [6.489, 2.382, 22.28], [7.573, 2.495, 18.249], [1.238, 9.39, 22.275], [8.723, 0.613, 18.125], [4.826, 0.625, 19.583], [10.368, 9.39, 23.75], [1.241, 2.388, 22.277], [2.679, 2.389, 23.806], [8.132, 2.353, 16.354], [8.567, 7.608, 18.161], [8.922, 5.924, 20.033], [0.94, 4.121, 18.362], [5.115, 9.385, 23.748], [9.077, 4.134, 23.378], [5.121, 2.385, 23.754], [5.123, 5.889, 23.754], [7.926, 9.386, 23.813], [2.355, 4.138, 21.991], [3.675, 5.876, 19.749], [10.043, 4.163, 19.739], [10.327, 4.134, 21.792], [2.142, 9.441, 18.242], [1.763, 2.443, 16.449], [5.731, 10.408, 15.823], [3.71, 2.366, 19.883], [3.411, 0.634, 18.07], [0.244, 5.78, 14.821], [0.419, 7.857, 14.631], [9.539, 6.254, 11.056], [3.045, 4.006, 15.73], [3.679, 9.271, 19.707], [0.982, 9.43, 20.089], [2.148, 3.592, 13.896], [10.184, 1.581, 16.171], [4.825, 6.658, 13.708], [7.646, 3.714, 14.202], [6.258, 1.156, 14.17], [4.918, 4.588, 13.046], [6.5, 10.266, 11.854], [8.768, 8.37, 14.788], [4.65, 5.86, 15.805]]}, "structure_after_r2SCAN": {"cell_angstrom": [10.5, 10.5, 29.0], "elements": "Si Si O O O O Si Si O Si Si Si O O Si O O O O O Si Si Si O Si Si O O Si Si O Si O O O O O Si Si O O O O O O O O O O O Si O Si O O O Si O O O Si O O O O O O O O Si Si O O O O O Hf Hf Hf O O O Hf O O O O O Hf O Hf O Hf O O O O Hf O O Hf O Hf Hf Hf O O Hf Hf O Hf O O O O O Hf O O O O O Hf Hf Hf O Hf O Hf O O O O O O Hf O O O O O Hf O Hf O Lu O O Lu O Ba Lu O O O Lu Lu Ba O O O Lu O", "tags": "1110111010001000001010101001111100010000111001100100101001011110011001011121111112121222212121211222122211121122221211122121211222111122222211211111111111111111111", "positions_angstrom": [[3.072, 8.954, 12.633], [8.14, 1.086, 9.17], [1.799, 5.643, 9.547], [2.651, 1.291, 7.183], [3.202, 9.258, 11.06], [0.473, 4.546, 12.749], [5.115, 6.621, 16.219], [8.625, 1.405, 6.074], [8.405, 8.182, 12.667], [2.862, 2.906, 7.114], [1.826, 6.92, 8.466], [10.411, 3.842, 6.024], [4.236, 9.938, 13.275], [6.499, 3.457, 7.347], [7.624, 4.631, 7.391], [4.256, 3.054, 6.192], [7.015, 5.874, 6.567], [8.949, 10.359, 5.651], [3.166, 7.394, 12.909], [7.37, 8.236, 5.525], [1.103, 8.644, 14.573], [3.783, 0.12, 7.221], [2.212, 4.033, 9.783], [3.461, 9.398, 6.19], [7.082, 8.462, 11.779], [7.291, 8.768, 8.732], [8.755, 1.414, 7.717], [4.908, 1.741, 11.807], [5.406, 0.461, 12.703], [7.261, 3.94, 10.226], [6.014, 7.34, 12.126], [4.623, 3.367, 11.633], [2.096, 7.242, 5.32], [6.136, 8.044, 7.842], [7.091, 1.838, 5.588], [0.428, 1.849, 11.981], [9.135, 4.276, 6.937], [0.604, 6.722, 5.808], [6.324, 7.329, 6.378], [3.176, 3.6, 8.572], [10.275, 9.493, 15.03], [1.619, 9.409, 13.203], [7.413, 2.373, 9.774], [7.843, 4.937, 8.955], [9.776, 2.42, 5.442], [7.564, 8.152, 10.195], [1.589, 8.35, 9.212], [1.421, 3.504, 6.607], [3.222, 7.095, 7.643], [8.104, 4.336, 11.51], [3.409, 7.758, 6.165], [8.639, 8.682, 7.772], [0.883, 2.982, 13.072], [4.869, 7.239, 5.656], [3.881, 6.9, 17.279], [10.0, 7.893, 5.543], [8.78, 8.806, 6.124], [1.56, 0.457, 9.898], [7.026, 10.352, 8.979], [5.649, 4.004, 10.523], [0.467, 1.556, 10.408], [10.468, 2.768, 14.422], [0.89, 3.046, 9.763], [5.224, 0.85, 6.996], [3.758, 9.966, 8.682], [2.263, 8.671, 15.68], [3.143, 3.791, 11.065], [0.204, 5.249, 5.187], [0.657, 6.54, 7.425], [2.505, 9.66, 9.699], [5.748, 2.313, 6.475], [9.518, 0.9, 10.035], [5.177, 7.774, 15.099], [8.707, 5.612, 15.161], [8.347, 1.734, 23.238], [9.375, 8.79, 19.42], [7.973, 5.256, 17.849], [5.265, 3.435, 19.037], [5.187, 6.93, 19.166], [3.878, 3.425, 17.402], [6.544, 0.103, 17.525], [3.097, 5.238, 23.231], [10.455, 7.048, 19.133], [10.788, 1.736, 23.181], [2.229, 4.948, 15.751], [8.349, 5.232, 23.233], [3.09, 8.737, 23.235], [10.742, 6.989, 21.224], [9.493, 6.985, 22.81], [1.339, 6.941, 17.659], [6.906, 8.733, 21.71], [1.387, 1.682, 19.589], [9.494, -0.018, 22.813], [9.161, 3.658, 17.523], [8.019, 3.48, 21.421], [1.303, 0.004, 17.584], [7.485, 8.848, 15.896], [4.24, -0.015, 22.811], [5.492, -0.016, 21.226], [8.022, -0.019, 21.424], [2.601, 1.739, 17.82], [5.493, 6.983, 21.224], [4.24, 6.986, 22.808], [4.243, 3.486, 22.812], [10.518, 0.019, 19.174], [6.316, 6.661, 17.355], [1.36, 5.247, 19.571], [1.657, 5.238, 21.704], [7.986, 8.927, 17.863], [6.667, 5.286, 19.526], [6.907, 5.232, 21.709], [8.02, 6.985, 21.422], [5.492, 3.484, 21.228], [10.744, -0.015, 21.225], [9.361, 1.793, 19.273], [10.789, 5.237, 23.178], [2.514, 5.158, 17.807], [6.622, 8.681, 19.434], [6.619, 1.74, 19.538], [2.77, 6.989, 21.416], [2.772, -0.012, 21.419], [6.639, 3.53, 17.549], [6.906, 1.731, 21.711], [7.954, 1.864, 17.747], [1.654, 8.738, 21.705], [9.201, 0.006, 17.571], [5.217, -0.036, 19.073], [10.784, 8.738, 23.18], [1.657, 1.737, 21.707], [3.095, 1.737, 23.236], [8.424, 1.668, 15.848], [8.959, 7.102, 17.559], [9.326, 5.319, 19.374], [1.337, 3.442, 17.759], [5.531, 8.733, 23.178], [9.494, 3.482, 22.808], [5.537, 1.733, 23.184], [5.539, 5.237, 23.184], [8.342, 8.734, 23.243], [2.771, 3.487, 21.421], [4.092, 5.215, 19.219], [10.449, 3.538, 19.166], [10.743, 3.483, 21.222], [2.523, 8.744, 17.693], [2.266, 1.754, 15.867], [5.63, 9.9, 15.588], [4.135, 1.682, 19.235], [3.968, -0.166, 17.335], [0.277, 5.087, 14.872], [0.427, 7.175, 14.265], [9.763, 6.215, 11.242], [3.507, 3.396, 15.091], [4.076, 8.641, 19.183], [1.397, 8.765, 19.514], [2.432, 2.873, 13.384], [10.505, 0.992, 15.757], [4.817, 6.319, 13.388], [7.636, 3.329, 14.101], [6.001, 0.976, 14.108], [4.878, 4.119, 13.04], [6.474, 9.998, 11.902], [8.8, 7.744, 14.723], [5.057, 5.248, 15.386]]}, "run_times": ["melt and quench of 2 cells with the learned potential PET-MAD, 64 runs (163 atoms): 1,997 to 6,034 s each on 4 vCPUs (AMD EPYC, Intel Xeon).", "r²SCAN relaxation, 128 runs (163 atoms): 150 to 2,032 s each on 16 vCPUs (AMD EPYC, Intel Xeon).", "HSE06 single point, 4 runs (163 atoms): 460 to 1,134 s each on 16 vCPUs (AMD EPYC, Intel Xeon)."]}